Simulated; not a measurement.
{"formula": "Pd3P2S8", "space_group": "P-3m1", "property": "relaxed structure and ground state", "method": {"name": "vdW-DF-cx", "program": "VASP 6.6.1", "in_general": "The crystal is relaxed with density functional theory in VASP, a plane-wave PAW code, using vdW-DF-cx, a nonlocal van der Waals functional, with spin. DFT starts from a learned potential's guess (PET-MAD or PET-OMat) where that lies near the starting structure, and from the starting structure too where the guess goes far. A few collinear magnetic orders are tried wherever a moment survives, and the relaxation keeps the starting symmetry unless such an order lowers it. All this is at 0 K, for perfectly ordered crystals, without zero-point energy, spin–orbit coupling or a Hubbard U. VASP gives the energies, forces and stresses, and our own optimiser moves the atoms and the cell, with the stress corrected for the finite cutoff."}, "structure": {"cell": {"a": 6.82, "c": 7.258}, "sites": [["Pd", "3e", 0.5, 0, 0], ["P", "2d", "1/3", "2/3", 0.3364], ["S", "2d", "1/3", "2/3", 0.6015], ["S", "6i", 0.1776, 0.8224, 0.1876]], "relaxed_in": "vdW-DF-cx", "starting_structure": "a measured one from the Crystallography Open Database", "before_relaxation": {"space_group": "P-3m1", "cell": {"a": 6.836, "c": 7.239}, "sites": [["Pd", "3e", 0.5, 0, 0], ["P", "2d", "1/3", "2/3", 0.3], ["S", "2d", "1/3", "2/3", 0.58], ["S", "6i", 0.174, 0.826, 0.177]]}}, "values": {"volume_Å3_per_atom": 22.49, "density_g_per_cm3": 3.62, "formation_energy_eV_per_atom": -0.317, "band_gap_eV": 1.44, "least_direct_gap_eV": 1.6, "magnetic_order": "none"}, "measured": ["Measured at an unlisted temperature: a = 6.836 Å and c = 7.239 Å (Bither et al., Journal of Solid State Chemistry 3, 300, 1971; COD 1527147). The relaxed volume is 0.2% smaller. In the measured cell, the relaxed fractional coordinates put every atom within 0.27 Å of its measured place."], "notes_on_the_results": {"notes": ["Relaxed Pd₃P₂S₈: space group P-3m1, 13 atoms in the primitive cell, 22.49 Å³ per atom, 3.62 g/cm³", "Neighbours: Pd has 4 S at 2.34 Å [PdS₄ square, angles 86 to 94°]. P has 4 S (1 at 1.92 and 3 at 2.13 Å). S1 has 1 P at 1.92 Å. S2 has 1 P at 2.13 Å and 2 Pd at 2.34 Å. The shortest Pd–Pd distance is 3.41 Å.", "The strongest bonds, judged by their lengths, form layers, and the shortest contact between those is Pd–S at 3.50 Å.", "DFT ends in this structure both from the starting structure and from a learned potential's guess.", "Formation energy: −0.317 eV per atom, from fcc Pd (space group Fm-3m), black P (space group Cmce; measured enthalpies start from red P or else from white P, which lies higher) and orthorhombic S₈ (space group Fddd).", "Magnetism: no moments survive from a start with parallel spins.", "Band gap (vdW-DF-cx): 1.44 eV, indirect, from A to K. The least direct gap is 1.60 eV, at K."]}, "run_times": {"this_calculation": ["VASP, vdW-DF-cx single point, 2 runs (13 atoms, 18 k-points, spin-polarised, light settings): 67 to 76 s each on 16 vCPUs (Intel Xeon).", "The learned potential PET-OMat, finite-difference Hessian to precondition DFT's relaxation, 3 runs (13 atoms): 8 to 9 s each on 4 vCPUs (AMD EPYC), summing to 25 s.", "VASP, vdW-DF-cx relaxation, 3 runs (13 atoms): from 2.6 min (100 k-points, 3 steps) to 6.9 min (18 k-points, 5 steps) on 16 vCPUs (AMD EPYC), summing to 14 min.", "VASP, vdW-DF-cx single point with band energies (13 atoms, 48 k-points, bands at 59 k-points): 2.5 min on 16 vCPUs (AMD EPYC).", "Together these used 5.1 vCPU-hours."]}}